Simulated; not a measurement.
{"formula": "Cu2SiSe3", "space_group": "Cc", "property": "point defect", "of": {"defect": "Cu on Si's site"}, "method": {"name": "r²SCAN supercell at one k-point, searched from several starting structures in PBEsol, corrected for its size, and set against HSE06's band edges", "program": "VASP 6.6.1, with our DFT code for the band edges and the permittivity, and pydefect 0.10.1 for the correction", "known_error": "This sort of defect wasn't checked systematically, but donors' levels deeper than 0.1 eV were 0.4 eV from measured ones on average, and anion vacancies' 0.6 eV; formation energies were 0.5 eV off for Schottky and Frenkel pairs, nearly all in halides, and a like calculation of neutral oxygen vacancies was 0.8 eV off."}, "notes": ["Charges from +1 to −3 were calculated, in a supercell of 48 atoms whose images lie 10.2 Å apart. There, at one mean-value k-point, away from Γ, VASP relaxed 14 defect structures with PBEsol, and then, with r²SCAN, the best at each charge that the defect held. A relaxation stops, often at its first step in the second functional, once it is predicted to gain under 4 meV more in the first or 8 meV in the second, and that gain is counted. One that runs out of steps may have up to 50 meV left. The size correction (after Kumagai and Oba) uses a static permittivity of 11.2 to 13.8 by axis.", "Where Cu has a partly filled d or f shell, its levels are less sure, since r²SCAN misplaces such a shell.", "The remaining notes are on the crystal's structure and ground state.", "r²SCAN puts Cu's and Ag's filled d levels too high, so such a compound's gap is typically 0.6 to 1.1 eV too narrow, and can close."], "caution": "Some of these results are doubtful; see the notes after them.", "values": {"host_band_gap_eV": 1.4, "stable_charges": [0, -1, -2], "further_charges_may_be_stable": true, "transition_levels": [{"charges": "0/-1", "above_valence_band_eV": 0.24, "below_conduction_band_eV": 1.16, "kind": "probably a shallow acceptor"}, {"charges": "-1/-2", "above_valence_band_eV": null, "below_conduction_band_eV": null}], "formation_energy_with_fermi_level_at_valence_band_top_eV": {"0": 1.3, "-1": 1.54, "-2": null, "-3": 3.7}, "formation_energy_with_fermi_level_in_mid_gap_eV": null, "growth_for_these_energies": {"favours_the_defect": "most", "chemical_potentials_from_elements_at_0_K_eV": {"Cu": -0.02, "Si": -0.33}, "in_equilibrium_with": ["the phases into which the crystal would decompose, in its place", "solid Cu₃SiSe₄ from OQMD"]}, "unpaired_electrons": {"0": 1, "-1": 2, "-2": 1}}, "structure": {"cell": {"a": 6.676, "b": 11.727, "c": 6.681, "beta": 108.48}, "sites": [["Cu", "4a", 0, 0.0867, 0], ["Cu", "4a", 0.0088, 0.2548, 0.5013], ["Si", "4a", 0.0262, 0.4151, 0.0227], ["Se", "4a", 0.3828, 0.4152, 0.1217], ["Se", "4a", 0.3876, 0.0786, 0.143], ["Se", "4a", 0.3875, 0.2418, 0.6251]], "relaxed_in": "r²SCAN", "starting_structure": "a calculated one from the Materials Project"}, "ground_state": {"method": "r²SCAN", "program": "our DFT code", "energy_above_hull_meV_per_atom": 19, "magnetic_order": "none"}, "notes_on_the_results": {"notes": ["Aligned by the mean electrostatic potential, HSE06's valence-band top lies 0.57 eV below r²SCAN's, and its conduction-band bottom 0.14 eV above r²SCAN's, whose gap is 0.68 eV with the supercell's settings. Unless it is said below, a deep level stays put while those edges move, so its depth changes by that edge's shift.", "At a charge of 0 and −1 the hole has a wide orbital made of the band's own states, so that hole's energy is counted from the valence-band top, and moves with it from r²SCAN to HSE06. It isn't clear whether one of its orbitals shifts with a band edge from r²SCAN to HSE06, which leaves its level (−1/−2) unsettled.", "At a charge of −2, with one unpaired electron and 33% of the atoms' spin on one Cu and two Se, it has 4 Se at 2.33 to 2.43 Å, where Si had 4 Se at 2.26 to 2.41 Å. At a charge of −1, with two unpaired electrons and 55% of the atoms' spin on five Cu and two Se, it has 4 Se at 2.34 to 2.43 Å, where Si had 4 Se at 2.26 to 2.41 Å. At a charge of 0, with one unpaired electron and 49% of the atoms' spin on two Cu and two Se, it has 4 Se at 2.34 to 2.42 Å, where Si had 4 Se at 2.26 to 2.41 Å.", "These energies put the crystal 19 meV per atom above its competing phases of other formulas, which is within the functional's error, so it is taken as level with them, which narrows the chemical potentials' range or fixes them.", "At a charge of −1 the defect can capture an electron from the conduction-band bottom, which frees 0.80 eV. Its luminescence isn't settled, since its level (−1/−2) turns on whether one of its orbitals moves with a band edge, which is in doubt, so these numbers are only for information. The atoms then move, by 1.3 amu^½ Å in mass-weighted distance, and give 0.06 eV to phonons, so the emission peaks at 0.75 eV. Of that relaxation, 0.03 eV is the correction for the cell's size, mostly for the ions' polarisation beyond it. The motion and its forces are only those within the cell. They relax too little within the cell for the phonons' energy to be told from noise, but by a classical estimate the band is 0.13 eV wide at half its height at 300 K. As it came, that energy is 24 meV, for a Huang–Rhys factor of 2.4, which is only for information. The two states' parabolas cross 2.4 eV up, which is the classical barrier to capture without light. Any error in HSE06's gap passes into these energies.", "The closed shell at a charge of −3 didn't come out stable, but may be, since in r²SCAN the size correction and the valence-band top's move to HSE06's come to over two thirds of its level's height.", "These numbers aren't settled, and are only for information. With the Fermi level at the valence-band top, the formation energy came out at 2.13 eV at a charge of −2. Counted from the valence-band top, the runs put the level (−1/−2) at 0.59 eV. In mid-gap the formation energy came out at 0.74 eV.", "With the Fermi level at the valence-band top, the formation energy is 1.45 eV at a charge of +1. By these runs that charge is never stable, and in a larger cell the defect may not keep it.", "The level (0/−1) is probably shallow, since nearly all of its depth is the correction for the cell's size. The size correction reaches 1.7 eV, so the energy at a charge of −3 is less sure. Each charge's spin was chosen in PBEsol, at a k-point that splits degenerate levels, so a higher one may be the true one. Only the nearest neighbours are listed, so longer bonds may be left out."]}, "run_times": {"this_property": ["Our DFT code, r²SCAN single point (12 atoms, 36 k-points): 16 s on 4 vCPUs (AMD EPYC).", "Our DFT code, HSE06 single point with band energies (12 atoms, 4×4×4 k-mesh, bands at 1 k-point): 2.0 min on 16 vCPUs (AMD EPYC).", "Our DFT code, r²SCAN single point with band energies (12 atoms, 80 k-points, bands at 4 k-points): 26 s on 4 vCPUs (AMD EPYC).", "Our DFT code, r²SCAN DFPT Γ-point phonons, permittivity and Born charges with their ground state (12 atoms, 180 k-points, 180-point k-mesh for the density and further k-points of its own for the field's response): 3.1 min on 16 vCPUs (AMD EPYC).", "pydefect, finite-size charge corrections, 17 runs: 2 to 3 s each on 4 vCPUs (AMD EPYC), summing to 41 s.", "Its runs, timed or not, include those on the perfect crystal, and any on an element, but not those behind its hull of competing phases."]}}